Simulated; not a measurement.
{"formula": "La2TeI2", "space_group": "R-3m", "property": "electric field gradients and quadrupole couplings", "method": {"name": "r²SCAN+rVV10", "program": "dft", "known_error": "In our tests on 74 crystals, 83 quadrupole couplings of various elements lay typically 10% from the measured ones, and within 25% four times in five, though small ones can be far off."}, "notes": ["The gradients are for atoms at rest. Vzz is the tensor's principal value of largest size. A coupling is the size of eQVzz/h, for the isotope's tabulated quadrupole moment Q (Stone, IAEA, INDC(NDS)-0833, 2021).", "Spin–orbit coupling is left out, which can move the gradients at and beside Te and I. In our tests it moved some heavy elements' by next to nothing, and Bi's in Bi₂Se₃ by over half."], "caution": "Some of these results are doubtful; see the notes after them.", "structure": {"cell": {"a": 4.517, "c": 32.745}, "sites": [["La", "6c", 0, 0, 0.3876], ["Te", "3a", 0, 0, 0], ["I", "6c", 0, 0, 0.2172]], "relaxed_in": "r²SCAN+rVV10", "starting_structure": "a calculated one from the Materials Project"}, "values": {"sites": {"La": {"Vzz_1e21_V_per_m2": -0.58, "asymmetry": 0.0, "isotope": "139La", "quadrupole_coupling_size_MHz": 2.87, "highest_NQR_line_MHz": 0.615}, "Te": {"Vzz_1e21_V_per_m2": 2.35, "asymmetry": 0.0}, "I": {"Vzz_1e21_V_per_m2": -0.73, "asymmetry": 0.0, "Vzz_axis": "along c", "isotope": "127I", "quadrupole_coupling_size_MHz": 12.2, "highest_NQR_line_MHz": 3.66}}}, "ground_state": {"method": "r²SCAN+rVV10", "program": "dft", "energy_above_hull_meV_per_atom": 0, "magnetic_order": "none"}, "notes_on_the_results": {"notes": ["By Löwdin's projections, I's p orbital along the axis of Vzz holds 1.76 electrons, and the two across it 1.76 each on average. These counts move charge from anions to cations, so they compare only between sites with like neighbours, and to about 0.03 electron. In our tests an imbalance of under 0.2 electron followed the gradient poorly.", "At La and Te, a coarser mesh of k-points may change the gradient by up to a quarter, or by 0.04 × 10²¹ V/m² where it is small."]}, "run_times": {"this_property": ["r²SCAN+rVV10 single point with electric field gradients (5 atoms, 2,700 k-points): 14 s on 16 vCPUs (AMD EPYC).", "r²SCAN+rVV10 single point with electric field gradients (5 atoms, 1,058 k-points): 39 s on 4 vCPUs (AMD EPYC).", "r²SCAN+rVV10 single point (5 atoms, 578 k-points): 25 s on 4 vCPUs (AMD EPYC).", "Together these used 8.0 vCPU-minutes."]}}